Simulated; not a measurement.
{"formula": "Ta2MnRu", "space_group": "Fm-3m", "property": "orbital make-up of the electronic states", "method": {"name": "r²SCAN, with Löwdin's projections of the states", "program": "our DFT code", "known_error": "In our tests on 61 crystals, our DFT code and VASP agreed within 0.05 eV on a centre and 1 point on a share nine times in ten, but another choice of orbitals often changes a share by 10 to 60% of itself, and typically moves a centre by 0.1 eV, or by 0.3 for an early metal's d and 0.7 for a metal's p."}, "notes": ["Our DFT code projects the states on free atoms' orbitals, made orthogonal by Löwdin's method, and our own script averages over energy, so counts and shares are approximate.", "A shell's centre is the mean energy of the middle 80% of its filled states, over all its element's atoms, and its marks are the means around their 10% and 90% points. Its count includes its share of the bonds, so a formally empty shell has one too.", "Energies are from the Fermi level, and states are counted down to −12 eV, or −17 for Ta 5d. A shell may have gaps between its marks, so its centre is a mean and needn't be a level. Weight in a distant band can pull a mark far out, and the centre too.", "Densities of states are of both spins, and are converged to about 5%, except beside narrow peaks and in dips. Those at the Fermi level are averaged over about 0.1 eV, so beside a steep edge they take in its tail.", "The rest of the states lies in shells that aren't named, such as most elements' outer s, or in no orbital, as between the atoms. Most metals' empty p shells aren't projected on, so their neighbours' counts and shares take in part of that weight.", "These states are calculated without spin–orbit coupling, which would split Ta 5d."], "structure": {"cell": {"a": 6.207}, "sites": [["Ta", "8c", 0.25, 0.25, 0.25], ["Mn", "4a", 0, 0, 0], ["Ru", "4b", 0.5, 0.5, 0.5]], "relaxed_in": "r²SCAN", "starting_structure": "a calculated one from the Alexandria database"}, "values": {"filled_shells": {"Ta 5d": {"electrons_per_atom": 3.9, "centre_eV": -3.6, "lower_mark_eV": -5.7, "upper_mark_eV": -1.5}, "Mn 3d": {"electrons_per_atom": 6.0, "centre_eV": -2.36, "lower_mark_eV": -4.4, "upper_mark_eV": -1.4}, "Ru 4d": {"electrons_per_atom": 7.3, "centre_eV": -4.11, "lower_mark_eV": -5.7, "upper_mark_eV": -2.0}}, "states_at_the_fermi_level_per_eV_per_atom": 0.71, "mean_states_per_eV_per_atom_in_ranges_from_the_fermi_level": {"−1.5 to 0 eV": 0.34, "−0.3 to 0 eV": 0.41, "0 to 0.3 eV": 1.16, "0 to 1.5 eV": 1.64}, "shares_at_the_fermi_level_percent": {"Ta 5d": 50, "Ru 4d": 30, "Mn 3d": 14, "the rest": 6}, "states_at_the_fermi_level_per_eV_per_atom_of_its_element": {"Ta 5d": 0.71, "Mn 3d": 0.4, "Ru 4d": 0.85}}, "ground_state": {"method": "r²SCAN", "program": "our DFT code", "energy_above_hull_meV_per_atom": 63, "magnetic_order": "none"}, "notes_on_the_results": {"notes": ["Within 1.5 eV of the Fermi level the density of states, per eV and atom and averaged over about 0.1 eV, is highest (2.22) at +0.45 eV. Within 1.5 eV of the Fermi level it is lowest (0.12) at −1.05 eV."]}, "run_times": {"this_property": ["Our DFT code, r²SCAN single point with density of states (4 atoms, 10×10×10 k-mesh, 18×18×18 k-mesh for the density of states): 20 s on 4 vCPUs (Intel Xeon)."]}}